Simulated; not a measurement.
{"formula": "Cu2MgSiSe3S", "space_group": "Cm", "property": "Seebeck coefficient against doping and temperature", "of": {"carriers": "electrons"}, "method": {"name": "Boltzmann equation at a constant relaxation time, on HSE06's bands with spin–orbit coupling, as our own script fitted them to its levels and r²SCAN's", "program": "The DFT code and BoltzTraP2 26.3.1"}, "notes": ["BoltzTraP2 interpolated the bands from 448 k-points that symmetry leaves distinct, and misses further points near the edges by about 2 meV.", "Each mass is that of one parabolic band with as many electrons and the same conductivity or Seebeck coefficient.", "The values without an axis are for grains of all orientations side by side. In so low a symmetry the axes are the conductivity's principal ones, which are found anew at each doping and temperature.", "While one sign of carrier conducts, the coefficient depends on how the relaxation time changes with energy, and not on its length. The second set of values has scattering in proportion to the density of states, which in doped crystals missed measurements by more, nearly always falling short, and sometimes had the wrong sign.", "Doping only moves the Fermi level in the static crystal's bands, which is crude at 10²¹ per cm³. Phonon drag and polarons are left out, and whether the crystal can be so doped or so heated isn't calculated.", "The remaining notes are on the crystal's structure and ground state.", "r²SCAN puts Cu's and Ag's filled d levels too high, so such a compound's gap is typically 0.6 to 1.1 eV too narrow, and can close."], "caution": "Some of these results are doubtful; see the notes after them.", "values": {"net_doping_per_cm3": [1e+18, 1e+19, 1e+20, 1e+21], "seebeck_coefficient_microvolt_per_K": {"300 K": [-288, -117, -31, null], "600 K": [-379, -192, -70, null], "900 K": [-443, -252, -120, null]}, "seebeck_coefficient_with_scattering_by_density_of_states_microvolt_per_K": {"300 K": [-238, -79, -6, null], "600 K": [-323, -140, -11, null], "900 K": [-375, -184, -28, null]}, "seebeck_coefficient_by_axis_microvolt_per_K": {"best conducting": {"300 K": [-289, -118, -34, null], "600 K": [-382, -195, -76, null], "900 K": [-449, -259, -131, null]}, "second": {"300 K": [-287, -116, -31, null], "600 K": [-380, -192, -66, null], "900 K": [-440, -249, -107, null]}, "third": {"300 K": [-289, -118, -28, null], "600 K": [-376, -189, -67, null], "900 K": [-440, -249, -120, null]}}, "conductivity_over_relaxation_time_1e18_per_ohm_m_s": {"300 K": [0.13, 1.3, 9.6, null], "600 K": [0.12, 1.2, 9.2, null], "900 K": [0.11, 1.1, 8.3, null]}, "conductivity_over_relaxation_time_by_axis_1e18_per_ohm_m_s": {"best conducting": {"300 K": [0.14, 1.3, 10, null], "600 K": [0.13, 1.2, 10, null], "900 K": [0.12, 1.1, 9.2, null]}, "second": {"300 K": [0.13, 1.3, 9.6, null], "600 K": [0.12, 1.2, 9.1, null], "900 K": [0.11, 1.1, 8.0, null]}, "third": {"300 K": [0.13, 1.3, 8.9, null], "600 K": [0.12, 1.2, 8.6, null], "900 K": [0.11, 1.0, 7.8, null]}}, "fermi_level_above_the_conduction_band_bottom_eV": {"300 K": [-0.02, 0.07, 0.33, null], "600 K": [-0.1, 0.04, 0.31, null], "900 K": [-0.2, -0.01, 0.27, null]}, "conductivity_mass_in_electron_masses": {"300 K": [0.21, 0.22, 0.29, null], "600 K": [0.23, 0.23, 0.31, null], "900 K": [0.25, 0.26, 0.34, null]}, "seebeck_mass_in_electron_masses": {"300 K": [0.2, 0.2, 0.22, null], "600 K": [0.21, 0.21, 0.26, null], "900 K": [0.23, 0.23, 0.32, null]}, "highest_power_factor_over_relaxation_time_1e10_W_per_m_K2_s": {"300 K": 2.6, "600 K": 12, "900 K": 30}, "doping_at_that_power_factor_per_cm3": {"300 K": 3e+20, "600 K": 3e+20, "900 K": 5e+20}, "seebeck_coefficient_at_that_power_factor_microvolt_per_K": {"300 K": -36, "600 K": -74, "900 K": -110}, "with_a_coefficient_of_at_least_100_microvolt_per_K": {"highest_power_factor_over_relaxation_time_1e10_W_per_m_K2_s": {"300 K": 1.8, "600 K": 4.8}, "doping_at_that_power_factor_per_cm3": {"300 K": 7e+18, "600 K": 2e+19}, "seebeck_coefficient_at_that_power_factor_microvolt_per_K": {"300 K": -136, "600 K": -134}}, "gap_of_these_bands_eV": 2.19}, "structure": {"cell": {"a": 7.922, "b": 7.937, "c": 6.629, "beta": 126.18}, "sites": [["Cu", "4b", 0, 0.2359, 0], ["Mg", "2a", 0.4812, 0, 0.4739], ["Si", "2a", 0.9988, 0, 0.4828], ["Se", "2a", 0.6395, 0, 0.2252], ["Se", "4b", 0.1235, 0.2298, 0.7423], ["S", "2a", 0.0955, 0, 0.2384]], "relaxed_in": "r²SCAN", "starting_structure": "a calculated one from the Open Quantum Materials Database"}, "ground_state": {"method": "r²SCAN", "program": "dft", "energy_above_hull_meV_per_atom": 20, "magnetic_order": "none"}, "notes_on_the_results": {"notes": ["The bands are r²SCAN's, corrected by a fit to HSE06's own levels at 54 k-points. Near the edges the fit misses a point that is left out of it by about 8 meV, on average.", "The bands have a gap of 2.19 eV, against a gap of 1.44 eV in r²SCAN with spin–orbit coupling.", "Within 0.3 eV of their bottom, the conduction bands have minima at Γ (one valley). Near the valence band's top the fit misses one of HSE06's own levels by 37 meV.", "A null Seebeck coefficient at one doping is where the Fermi level would lie over 0.5 eV beyond the gap, which wasn't calculated.", "The highest power factor is sought among the dopings of 10¹⁷ to 10²¹ per cm³ that give the coefficient the carriers' own sign, and leave the Fermi level within 0.5 eV of the gap. At 300, 600 and 900 K it is still rising at one of those limits. At 300 and 600 K its coefficient is under 100 μV/K in size, so the carriers' own conduction of heat would leave a poor thermoelectric."], "on_the_method": {"known_error": "In our only tests with gaps over 1 eV in r²SCAN, on three oxides and TiCoSb, whose gaps reach 2.2 eV, it fell short of all 14 measured coefficients, typically by a third."}}, "run_times": {"this_property": ["r²SCAN+SOC single point with band energies, 7 runs (8 atoms, 60 k-points): from 14 s (bands at 10 k-points) to 41 s (bands at 111 k-points) on 16 vCPUs (AMD EPYC), summing to 3.5 min.", "Gaussian-process model of a hybrid's correction to the bands, 4 runs: 2 to 3 s each on 4 vCPUs (AMD EPYC), summing to 11 s.", "HSE06+SOC single point with band energies, 3 runs (8 atoms, 3×3×3 k-mesh, light settings): from 2.2 min (bands at 13 k-points) to 3.2 min (bands at 18 k-points) on 16 vCPUs (AMD EPYC), summing to 7.5 min.", "BoltzTraP2, band interpolation and Boltzmann transport (8 atoms, 14 bands, 448 irreducible k-points): 27 s on 4 vCPUs (AMD EPYC).", "BoltzTraP2, band interpolation and search for valleys (8 atoms, 14 bands, 448 irreducible k-points): 21 s on 4 vCPUs (AMD EPYC).", "Together these used 3.0 vCPU-hours."]}}